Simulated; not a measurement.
{"formula": "HgBr2", "space_group": "P-3m1", "property": "spin–orbit splittings at the band edges", "method": {"name": "r²SCAN with spin–orbit coupling", "program": "dft", "known_error": "In our tests on 11 semiconductors with no atom heavier than tellurium, r²SCAN's split-off energies were typically 5% under the measured ones (in Carrier and Wei, arXiv:cond-mat/0403409), while its gaps are usually too narrow, and its spin splittings have had only one test against measurement (Sakano et al., arXiv:1205.3005)."}, "notes": ["The bands, and so the gap, were made self-consistent with spin–orbit coupling, with no atom moved.", "The crystal has an inversion, which with time reversal keeps every level twofold, so no band's spins are split.", "The remaining notes are on the crystal's structure and ground state.", "The gap of a halide in r²SCAN+rVV10 is typically 25 to 35% too narrow, by our tests.", "With spin–orbit coupling a gap in r²SCAN+rVV10 is usually too narrow, so it needn't be nearer the real one than the gap without."], "values": {"r²SCAN_gap_without_the_coupling_eV": 2.02, "r²SCAN_gap_with_the_coupling_eV": 1.9, "valence_top_at": "A", "conduction_bottom_at": "Γ", "valence_spin_splitting_meV": 0, "valence_spin_splitting_coefficient_α_eV_Å": 0, "conduction_spin_splitting_meV": 0, "conduction_spin_splitting_coefficient_α_eV_Å": 0}, "measured": ["Measured on HgBr2 (Cmc21): band gap 3.6 eV (diffuse reflectance).", "Measured on HgBr2 (Cmc21): band gap 3.3 eV."], "structure": {"cell": {"a": 4.036, "c": 6.243}, "sites": [["Hg", "1a", 0, 0, 0], ["Br", "2d", "1/3", "2/3", 0.2551]], "relaxed_in": "r²SCAN+rVV10", "starting_structure": "a calculated one from the Materials Project"}, "ground_state": {"method": "r²SCAN+rVV10", "program": "dft", "energy_above_hull_meV_per_atom": 19, "magnetic_order": "none"}, "notes_on_the_results": {"notes": ["Without the coupling, neither edge is a threefold level that lies clear of the other bands, so no split-off energy is given.", "The remaining notes are on the crystal's structure and ground state.", "The crystal's relaxation began in space group P3 with 9 atoms in the primitive cell, and ended within 0.03 Å of the higher symmetry of space group P-3m1.", "The crystal lies 19 meV per atom above another structure of this formula, a measured one (COD 1536375) in space group Cmc2_1."]}, "run_times": {"this_property": ["r²SCAN single point, 2 runs (3 atoms): 6 s (144 k-points) and 6 s (450 k-points) on 4 vCPUs (AMD EPYC).", "r²SCAN single point with band energies, 4 runs (3 atoms, 144 k-points): from 5 s (bands at 38 k-points) to 7 s (bands at 103 k-points) on 4 vCPUs (AMD EPYC), summing to 23 s.", "r²SCAN+SOC single point with band energies (3 atoms, 144 k-points, with a search for the band edges over many further k-points): 12 s on 4 vCPUs (AMD EPYC).", "Together these used 3.1 vCPU-minutes."]}}